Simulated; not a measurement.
{"formula": "ZnIn2Ga2", "space_group": "R-3m", "property": "plasma frequency and Fermi velocity", "method": {"name": "r²SCAN", "program": "The DFT code and BoltzTraP2 26.3.1", "known_error": "In our tests on 28 metals, its plasma frequencies missed the measured ones by 13% in the median and were mostly too high, most of all in the magnets Fe and FeSn, at 1.7 and 2.6 times the measured."}, "notes": ["BoltzTraP2 interpolated the bands from 1456 irreducible k-points. The sums over the Fermi surface are at 300 K, without spin–orbit coupling. The plasma frequency is Drude's, unscreened. All electrons are taken to have one mean free path λ, which isn't calculated. Correlations that make electrons heavier are left out."], "structure": {"cell": {"a": 3.222, "c": 35.206}, "sites": [["Zn", "3a", 0, 0, 0], ["In", "6c", 0, 0, 0.1258], ["Ga", "6c", 0, 0, 0.389]], "relaxed_in": "r²SCAN", "starting_structure": "a calculated one from the Alexandria database"}, "values": {"plasma_frequency_eV": 9.72, "rms_fermi_velocity_1e5_m_per_s": 13.8, "resistivity_times_mean_free_path_1e-16_ohm_m2": 7.46, "lowest_plasma_frequency_eV": 9.65, "highest_plasma_frequency_eV": 9.86, "resistivity_times_mean_free_path_along_best_axis_1e-16_ohm_m2": 7.17, "resistivity_times_mean_free_path_along_worst_axis_1e-16_ohm_m2": 7.6}, "ground_state": {"method": "r²SCAN", "program": "dft", "energy_above_hull_meV_per_atom": 135, "magnetic_order": "none"}, "notes_on_the_results": {"notes": ["The plasma frequency is 9.65 eV in the ab plane and 9.86 along c, with a root mean square of 9.72. On their own k-mesh, these sums have 0.40 states per eV and atom at the Fermi level.", "The resistivity times λ is 7.60 × 10⁻¹⁶ Ω m² in the ab plane and 7.17 along c, with a harmonic mean of 7.46."]}, "run_times": {"this_property": ["r²SCAN single point with band energies, 5 runs (5 atoms, 432 k-points): from 12 s (bands at 198 k-points) to 24 s (bands at 320 k-points) on 4 vCPUs (Intel Xeon), summing to 83 s.", "r²SCAN single point with band energies, 2 runs (5 atoms, 432 k-points): 4 s (bands at 515 k-points) and 8 s (bands at 1,456 k-points) on 16 vCPUs.", "BoltzTraP2, band interpolation and Boltzmann transport, 4 runs (5 atoms, 6 bands): from 8 s (515 irreducible k-points) to 18 s (1,456 irreducible k-points) on 4 vCPUs (AMD EPYC), summing to 49 s.", "Together these used 12 vCPU-minutes."]}}